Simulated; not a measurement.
{"formula": "CeCrS3", "space_group": "Pnma", "property": "magnetic ordering temperature, exchange couplings and magnons", "method": {"name": "r²SCAN fit to collinear orders' energies, with a classical Monte Carlo", "program": "The DFT code and UppASD 6.0.2", "known_error": "On insulators in our tests, it came within a quarter of the measured ordering temperature for 8 of 17, and was mostly too high."}, "notes": ["These values belong to the calculated collinear order, which may well not be the real one, and another order would have others.", "The Curie–Weiss temperature is much rougher than an ordering temperature, and can have the wrong sign where couplings compete.", "For Cr, Mn, Fe and Ni, r²SCAN's couplings are about 1.2 to 2.2 times too strong (judging by Alaei et al., arXiv:2504.15764). Classical spins order too low, which partly hides that in the temperature.", "The remaining notes are on the crystal's structure and ground state.", "The measured crystal that matches it was made under high pressure, and may be only metastable at normal pressure.", "r²SCAN leaves the 4f electron of trivalent Ce at the Fermi level, which can make an insulator a metal. A partly filled 4f shell has several states in r²SCAN, and a calculation can end in one that is up to 0.1 eV per atom above the lowest.", "Beside the open 4f shell of trivalent Ce, Eu or Yb, the gap in r²SCAN usually opens at the 4f levels, and was 4 to 8 times too narrow in our tests on five oxides.", "r²SCAN can choose the wrong magnetic order, or give one to a crystal that really has none."], "caution": "Some of these results are doubtful; see the notes after them.", "values": {"curie_temperature_K": null}, "structure": {"cell": {"a": 7.835, "b": 3.785, "c": 13.116}, "sites": [["Ce", "4c", 0.0868, 0.25, 0.1716], ["Cr", "4c", 0.3417, 0.25, 0.9475], ["S", "4c", 0.1963, 0.25, 0.7881], ["S", "4c", 0.3367, 0.25, 0.506], ["S", "4c", 0.4852, 0.25, 0.1073]], "relaxed_in": "r²SCAN", "starting_structure": "a measured one from the Crystallography Open Database"}, "ground_state": {"method": "r²SCAN", "program": "dft", "energy_above_hull_meV_per_atom": 0, "magnetic_order": "ferrimagnetic", "kind_of_order_is_decided_in_this_method": false}, "notes_on_the_results": {"notes": ["The fit is too poor for any of the figures below to be given as a value. Such a misfit comes from couplings of more than two spins, from orbitals that are filled differently in different orders, or from longer couplings than could be fitted.", "The couplings are from the energies of collinear orders, with the relaxed crystal held. 30 runs were made, in cells of up to 40 atoms, of which 1 is left out, for moments that changed their sizes or directions. The k-meshes have 28 to 60 points. The order's distortion, which is averaged out of the structure, is left out of these runs too. It lowers the calculated order, so the model can understate that order's stability and its ordering temperature.", "They are fitted to E = −Σ J e·e over pairs of unit vectors, so a positive J favours parallel spins. There are 7 couplings, out to 4.4 Å, which take in those of longer bonds. Of the couplings, 4 are too small to tell from none, and taken as none. The fit misses the energies by 5.2 meV per spin, where those energies span 39 meV per spin. The spins are Ce 1.0 and Cr 3.0 μB, by the orders' net moments. Spin–orbit coupling is left out, and the functional describes the f moments of Ce badly, so what follows may be far from the truth.", "The chief couplings in meV, each with the first atom's number of such neighbours and how their spins lie: Cr–Cr −5.4 (2 at 3.41 Å, opposed), −12.2 (2 at 3.78 Å, parallel); Ce–Ce −10.4 (2 at 3.78 Å, parallel).", "All of one atom's couplings add up to: Ce −20.9, Cr −13.5 meV. In such a sum each counts as positive where it favours this order. In the model, parallel spins lie 5.4 meV per spin above this order, with the structure held.", "Cooled in UppASD, the model ends in a spiral or canted state, 20 meV per spin below this order. In that state the Cr–Cr pairs at 3.78 Å that are parallel in this order have a mean cosine of −0.97, and the Ce–Ce pairs at 3.78 Å that are parallel in this order have a mean cosine of −1.00.", "In a classical Monte Carlo (UppASD) it is disordered even at a twenty-fifth of the 96 K of mean field, so no ordering temperature or magnons are given. Its couplings of over a twentieth of the strongest join the spins only into chains. The Curie–Weiss temperature is −131 K. In a ferrimagnet the Curie–Weiss temperature describes only the susceptibility far above the transition, and says little about the transition itself.", "With the same couplings, quantum spins that all had one S would have mean-field and Curie–Weiss temperatures (S + 1)/S times as large as these classical ones. But the model's moments differ in size, and if the real spins do too, no such factor holds.", "The remaining notes are on the crystal's structure and ground state.", "The magnetic order is undecided, since the lowest states are too close to rank with confidence.", "Relaxing the crystal in its magnetic order failed or led to another order, so its structure is not its own minimum.", "A distortion to a lower symmetry shifts atoms by up to 0.02 Å, which is averaged out in the structure that is given."]}, "run_times": {"this_property": ["r²SCAN single point, with its SCF unconverged (40 atoms, 36 k-points, spin-polarised): 10 min on 16 vCPUs (AMD EPYC).", "r²SCAN single point, 30 runs (spin-polarised): from 49 s (20 atoms, 60 k-points) to 35 min (40 atoms, 36 k-points) on 16 vCPUs, summing to 2.5 h.", "UppASD, classical Heisenberg Monte Carlo temperature scan with the model's ground state (16 spins and 24 couplings per cell, supercells of some thousands of spins): 29 s on 16 vCPUs (Intel Xeon).", "Together these used 43 vCPU-hours."]}}